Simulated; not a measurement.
{"formula": "ZnZrN2", "space_group": "P3m1", "property": "lattice thermal conductivity", "of": {"temperature_K": 600}, "method": {"name": "the phonons' Boltzmann equation with three-phonon, four-phonon and isotope scattering, and wave-like tunnelling between branches, on forces from r²SCAN", "program": "The DFT code, phono3py 4.13 and FourPhonon 1.3, with our own scripts for the force constants", "known_error": "In our test of r²SCAN near 300 K on 7 crystals with such strongly damped phonons, it was typically a factor of 1.4 from the measured value, and mostly too low."}, "notes": ["The crystal is taken as perfectly ordered, and any mixing of its elements on one kind of site, as in a solid solution, would usually lower the conductivity, and greatly if their masses differ widely.", "The conductivity is a mean over directions, for the perfect lattice as it is at 0 K, whether or not that survives to this temperature.", "The force constants were fitted to the forces in 150 randomly displaced supercells, with Born charges found by perturbation theory with r²SCAN.", "The strongest bonds set the cubic forces' share, which says little of a loosely held atom.", "The carriers' medians are weighted by the heat that each mode carries, and that of the free path needn't be the product of the other two. These medians follow whichever modes still carry the heat, so more scattering can raise them.", "Branches are counted from the lowest at each wavevector.", "The phonons' mesh has 3,971 wavevectors, and a listed mode's share of the heat is that of all its equivalent wavevectors together. The modes nearest Γ also stand for the longer waves that the mesh misses, so their shares, and those of the lowest frequencies, depend on the mesh. The four-phonon rates are sampled at random, so the lifetime and share of a mode that is scattered mostly that way can be far off.", "Tunnelling between branches is in the conductivity, and is left out of the shares of the heat and of the medians.", "The grains' walls are taken to scatter every phonon. The values by axis within one grain have the bulk crystal's tunnelling.", "Wavevectors q are in the reciprocal axes of the conventional cell.", "The remaining notes are on the crystal's structure and ground state.", "The gap in r²SCAN is typically 20 to 30% too narrow, by our tests."], "caution": "Some of these results are doubtful; see the notes after them.", "values": {"conductivity_W_per_m_K": 3.8, "conductivity_by_axis_W_per_m_K": {"a": 4.0, "b": 4.0, "c": 3.4}, "isotopically_pure_conductivity_W_per_m_K": 3.8, "conductivity_in_100_nm_grains_W_per_m_K": 3.2, "conductivity_by_axis_within_one_100_nm_grain_W_per_m_K": {"a": 3.6, "b": 3.6, "c": 2.4}, "frequency_below_which_heat_is_carried_in_100_nm_grains_cm-1": {"50%": 133, "90%": 307}, "percent_of_heat_by_the_lowest_three_branches_in_100_nm_grains": 48, "lattice_thermal_diffusivity_mm2_per_s": 1.2, "isochoric_heat_capacity_MJ_per_m3_K": 3.15, "heat_carriers": {"median_free_path_nm": 7.8, "median_speed_km_per_s": 3.3, "median_lifetime_ps": 1.7, "percent_of_heat_capacity_that_carries_half_the_heat": 1.5}, "frequency_below_which_heat_is_carried_cm-1": {"50%": 110, "90%": 285}, "percent_of_heat_by_frequency_cm-1": {"0 to 50": 24, "50 to 100": 24, "100 to 150": 18, "150 to 200": 16, "200 to 250": 6, "250 to 300": 3, "300 to 350": 3, "350 to 400": 1, "over 400": 5}, "percent_of_heat_by_branch": {"1": 18, "2": 19, "3": 19, "4": 12, "5": 20, "6": 5, "7 to 12": 7}, "modes_that_carry_the_most_heat": [{"branch": 3, "at": "q = (0, 0, 1/11)", "equivalent_wavevectors": 2, "frequency_cm-1": 45, "speed_km_per_s": 7.7, "lifetime_ps": 25, "percent_of_heat": 3.6}, {"branch": 1, "at": "q = (1/19, 0, 0)", "equivalent_wavevectors": 6, "frequency_cm-1": 20, "speed_km_per_s": 3.2, "lifetime_ps": 42, "percent_of_heat": 3.1}, {"branch": 3, "at": "q = (0, 1/19, 1/11)", "equivalent_wavevectors": 6, "frequency_cm-1": 56, "speed_km_per_s": 6.2, "lifetime_ps": 10, "percent_of_heat": 2.4}, {"branch": 3, "at": "q = (1/19, 0, 0)", "equivalent_wavevectors": 6, "frequency_cm-1": 46, "speed_km_per_s": 7.1, "lifetime_ps": 6.3, "percent_of_heat": 2.2}, {"branch": 1, "at": "q = (0, 0, 1/11)", "equivalent_wavevectors": 2, "frequency_cm-1": 18, "speed_km_per_s": 3.0, "lifetime_ps": 81, "percent_of_heat": 1.7}, {"branch": 2, "at": "q = (0, 0, 1/11)", "equivalent_wavevectors": 2, "frequency_cm-1": 18, "speed_km_per_s": 3.0, "lifetime_ps": 81, "percent_of_heat": 1.7}, {"branch": 2, "at": "q = (1/19, 0, 1/11)", "equivalent_wavevectors": 6, "frequency_cm-1": 39, "speed_km_per_s": 4.5, "lifetime_ps": 14, "percent_of_heat": 1.7}, {"branch": 3, "at": "q = (1/19, 0, 1/11)", "equivalent_wavevectors": 6, "frequency_cm-1": 57, "speed_km_per_s": 6.5, "lifetime_ps": 6.1, "percent_of_heat": 1.5}], "heat_capacity_weighted_anharmonic_linewidth_percent_of_frequency": 7.7, "cubic_forces_at_classical_thermal_displacements_percent_of_harmonic": 22, "four_phonon_percent_of_heat_carrying_phonons_scattering": 17, "tunnelling_percent_of_conductivity": 11}, "structure": {"cell": {"a": 3.279, "c": 5.274}, "sites": [["Zn", "1a", 0, 0, 0], ["Zr", "1b", "1/3", "2/3", 0.4479], ["N", "1a", 0, 0, 0.6332], ["N", "1c", "2/3", "1/3", 0.1898]], "relaxed_in": "r²SCAN", "starting_structure": "a calculated one from the Materials Project"}, "ground_state": {"method": "r²SCAN", "program": "dft", "energy_above_hull_meV_per_atom": 0, "magnetic_order": "none"}, "notes_on_the_results": {"notes": ["The conductivity would be 21% higher without four-phonon scattering, and 2% lower in the relaxation-time approximation.", "Our own correction for the longest sound waves, which phono3py's mesh samples poorly, gives 8% of the conductivity.", "Tunnelling isn't calculated again for the mean values without four-phonon scattering, with one isotope of each element and in grains, but is held at 0.43 W/(m K).", "By the fitted force constants, the lowest optical mode at Γ is 100 cm⁻¹, moving the atoms mostly perpendicular to c, with 59% of its kinetic energy on Zn and 39% on Zr; and the lowest mode of the waves that double the cell, at A, is 58 cm⁻¹, moving the atoms mostly perpendicular to c, with 55% of its kinetic energy on Zr, 35% on Zn and 11% on N.", "At 600 K its phonons are strongly damped. Heat then also shifts their frequencies, which is left out, and can change the value by a third or more.", "A separate calculation of its harmonic spectrum, by frozen waves, found no imaginary mode at its own wavevectors."]}, "run_times": {"this_property": ["Drawing of randomly displaced supercells: 1 s on 4 vCPUs (Intel Xeon).", "r²SCAN single point, 154 runs: from 4 s (16 atoms, 2×2×2 k-mesh) to 37 s (32 atoms, 18 k-points) on 4 vCPUs (AMD EPYC), summing to 29 min.", "r²SCAN DFPT permittivity and Born charges with their ground state (4 atoms, 240 k-points, further k-points of its own for the field's response): 8 s on 4 vCPUs (AMD EPYC 9R45).", "phono3py and FourPhonon, phonon Boltzmann transport with three-phonon scattering and randomly sampled four-phonon processes, after a fit of force constants to given forces (4 atoms, 3,971 three-phonon q-points): 3.7 min on 16 vCPUs (AMD EPYC).", "Together these used 2.9 vCPU-hours."]}}